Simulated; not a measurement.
{"formula": "SrTe", "space_group": "Fm-3m", "property": "a first look at the mean thermal expansion and, from orthorhombic up, each axis's", "method": {"name": "quasi-harmonic phonons in a learned potential, starting from the crystal as relaxed in r²SCAN+rVV10", "program": "the learned potential PET-MAD", "settings": {"potential": "PET-MAD"}, "run_in": "PET-MAD", "by_quantity": ["bulk modulus: PET-MAD, Reuss's bound at 300 K, on a structure that the potential relaxed and DFT didn't", "Grüneisen parameter, linear thermal expansion: PET-MAD, quasi-harmonic to first order, on a structure that the potential relaxed and DFT didn't, at 300 K", "heat capacity: PET-MAD, quasi-harmonic to first order, at constant pressure, on a structure that the potential relaxed and DFT didn't, at 300 K", "mean linear thermal expansion: PET-MAD, quasi-harmonic to first order, on a structure that the potential relaxed and DFT didn't"], "in_general": "The potential, not DFT, relaxes the crystal, whose phonons are calculated with it pulled and pushed. Grüneisen's relation gives the expansion, at the volume of 0 K. A potential's phonons can change erratically with strain. Which axis expands most is often wrong. The potential gives the forces and stresses. Our own scripts relax the crystal and take its compliance and force constants by finite differences, phonopy interpolates those, and the scripts sum over the modes.", "caveats": ["This first-order formula was chosen here over the full quasi-harmonic one because it matched measured expansions better, and this crystal may have been among those compared."]}, "values": {"mean_linear_thermal_expansion_at_300_K_by_a_learned_potential_in_10⁻⁶/K": 14.5, "mean_linear_thermal_expansion_from_300_to_1000_K_by_a_learned_potential_in_10⁻⁶/K": 14.8, "mean_Grüneisen_parameter_at_300_K_by_a_learned_potential": 1.42, "thermal_pressure_coefficient_at_300_K_by_a_learned_potential_in_MPa/K": 1.54, "Reuss_bulk_modulus_at_300_K_by_a_learned_potential_in_GPa": "34.1 (and 35.6 at 0 K without vibrations)", "heat_capacity_at_constant_pressure_at_300_K_by_a_learned_potential_in_J/(K·mol_of_atoms)": 24.9, "thermal_expansion_along_a_at_300_K_by_a_learned_potential_in_10⁻⁶/K": 14.5, "thermal_expansion_along_b_at_300_K_by_a_learned_potential_in_10⁻⁶/K": 14.5, "thermal_expansion_along_c_at_300_K_by_a_learned_potential_in_10⁻⁶/K": 14.5}, "structure": {"cell": {"a": 6.666}, "sites": [["Sr", "4a", 0, 0, 0], ["Te", "4b", 0.5, 0.5, 0.5]], "relaxed_in": "r²SCAN+rVV10", "starting_structure": "a calculated one from the Materials Project"}, "notes_on_the_results": {"notes": ["Thermal expansion, quasi-harmonic to first order, in the learned potential PET-MAD, which learned r²SCAN. The potential itself relaxed the crystal, to 37.43 Å³ per atom, and every value here is for that structure, which DFT didn't relax. The phonons are on a dense mesh, with the crystal pulled and pushed a little. It leaves out electrons, spins, defects, melting and other changes of phase, and any anharmonicity beyond the modes' shift with strain.", "At 300 K the mean linear coefficient is 14.5 × 10⁻⁶/K. The mean coefficient is 12.3 at 100 K, 14.2 at 200 K, 14.7 at 400 K, 14.8 at 500 K, 14.8 at 700 K and 14.8 at 1000 K, and averages 14.8 from 300 to 1000 K. The modes and the stiffness are kept as at 0 K, so a real crystal's coefficient usually rises further when hot.", "At 300 K the coefficient is the mean Grüneisen parameter, 1.42, times the heat capacity, 1.08 J/(K cm³), over three times the bulk modulus, 35.2 GPa by Reuss's bound, all at the volume that zero-point motion gives at 0 K. The first two multiply to the thermal pressure coefficient, by which the pressure rises at fixed volume: 1.54 MPa/K.", "The lowest third of the modes, at 60 cm⁻¹ on average and with 61% of their kinetic energy on Te, have a Grüneisen parameter of 0.75, and add 2.6 × 10⁻⁶/K to the mean coefficient. For the middle third (98 cm⁻¹, 57% on Te) those are 1.72 and 5.9, and for the highest (128 cm⁻¹, 69% on Sr) 1.80 and 6.1.", "Zero-point motion changes the static crystal's volume by +0.33%, and warming to 300 K by a further +1.04%. That takes the bulk modulus from the static crystal's 35.6 GPa to 34.1. The heat capacity at 300 K is 24.5 J/(K·mol of atoms) at constant volume, and 24.9 at constant pressure."]}, "run_times": {"this_calculation": ["The learned potential PET-MAD, relaxation (2 atoms): 13 s on 4 vCPUs (AMD EPYC).", "The learned potential PET-MAD, relaxation, and quasi-harmonic phonons in supercells (2-atom unit cell): 35 s on 4 vCPUs (AMD EPYC).", "Together these used 3.2 vCPU-minutes."]}}